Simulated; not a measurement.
{"formula": "La3IrO7", "space_group": "Cmcm", "property": "surface energy and band edges", "of": {"face": "(1 0 1)", "terminations": ["O, with O at 0.52 Å and O at 0.82 Å beneath it as cut", "O, with O at 0.30 Å and O at 0.53 Å beneath it as cut"]}, "method": {"name": "r²SCAN on a slab", "program": "dft", "known_error": "Magnets with a gap are untested, and on ten faces of other crystals ionisation energies were on average 0.8 eV too low in r²SCAN and 0.4 eV off in HSE06, and up to 1.7 and 1.1 too low."}, "notes": ["The slab was started in the crystal's magnetic order, and no other was tried at the face.", "The moments are sizes, for each element's outermost atoms, however deep those lie. Each is within a sphere whose radius is about 0.4 of its atom's shortest bond, so a change in that bond at the face changes the value by that alone.", "The cut breaks 13.8 La–O (2.41 to 2.59 Å) and 2.0 Ir–O (2.01 Å) bonds per nm², for the two new faces together.", "The slab's two sides differ, so its energy and stress are their means, and any pair of numbers is in the order of the terminations.", "The slab's atoms weren't shaken in DFT, so any distortion that orders the orbitals at the face may have been missed. In our tests with a U on six faces whose ions have a choice of orbitals, shaking lowered two surface energies, by 12 and 23%.", "The slab is bare and stoichiometric. A learned potential (PET-OMat) chose its cut and starting positions, from which r²SCAN relaxed it, with its middle held. A reconstruction may have been missed.", "The remaining notes are on the crystal's structure and ground state.", "The ground state's band edges weren't searched for again with spin–orbit coupling, so its gap with that may be too wide. The ground state's two gaps alone don't show whether spin–orbit coupling has inverted the bands.", "The magnetic orders were compared without spin–orbit coupling, which is strong on Ir, and can change which is lowest.", "r²SCAN can choose the wrong magnetic order, or give one to a crystal that really has none."], "caution": "Some of these results are doubtful; see the notes after them.", "structure": {"cell": {"a": 11.264, "b": 7.446, "c": 7.608}, "sites": [["La", "4a", 0, 0, 0], ["La", "8g", 0.2208, 0.3156, 0.25], ["Ir", "4b", 0, 0.5, 0], ["O", "4c", 0, 0.4112, 0.25], ["O", "8g", 0.1299, 0.031, 0.25], ["O", "16h", 0.1249, 0.3199, 0.542]], "relaxed_in": "r²SCAN", "starting_structure": "a calculated one from the Materials Project", "slab": {"atoms": 264, "thickness_A": 18.9, "surface_cell": {"a": 14.89, "b": 15.5, "gamma": 118.7}}}, "values": {"mean_surface_energy_J_per_m2": 0.93, "ionisation_energy_eV": [4.96, 4.45], "electron_affinity_eV": [4.69, 4.19], "mean_tensile_surface_stress_averaged_over_directions_N_per_m": 0.7, "outer_atoms_move_out_from_slab_middle_A": [{"O": -0.19}, {"O": -0.15}], "moment_within_spheres_of_topmost_atoms_μB": [{"Ir": 1.0}, {"Ir": 1.15}], "their_moment_within_spheres_in_the_crystal_μB": [{"Ir": 0.82}, {"Ir": 0.82}]}, "ground_state": {"method": "r²SCAN", "program": "dft", "energy_above_hull_meV_per_atom": 0, "magnetic_order": "antiferromagnetic"}, "notes_on_the_results": {"notes": ["HSE06 wasn't run on this slab, and so gives no band edges, but it gives the crystal a gap of 1.38 eV.", "The values leave out spin–orbit coupling, which takes the crystal's gap from 0.26 to 0.35 eV, and can move both band edges. If it inverts the bands, the real face may have states that cross the gap.", "Another cut of this face gives 0.96 J/m².", "The remaining notes are on the crystal's structure and ground state.", "Without a U, the gap in r²SCAN of a compound with moments on an open d shell can be several times too narrow.", "By the formula's charges, its Ir has four 5d electrons, and in an octahedron spin–orbit coupling usually leaves such an ion with no moment (J = 0). So the real crystal may well have no moments on Ir, and no order of them. In our tests K₂OsBr₆ and Ba₂YIrO₆ kept their moments even with the coupling, though both are really non-magnetic (Warzanowski et al., doi:10.1103/PhysRevB.108.125120, 2023; and Hammerath et al., arXiv:1707.06027, 2017)."]}, "run_times": {"this_property": ["The learned potential PET-OMat, first guess at the structure, which DFT may not use (44 atoms): 13 s on 4 vCPUs (AMD EPYC).", "The learned potential PET-OMat, screening and relaxations of candidate slabs, 4 runs: from 3.0 min (at most 96 atoms, 1 face) to 12 min (at most 96 atoms, 5 faces) on 16 vCPUs, summing to 27 min.", "r²SCAN single point, 7 runs (spin-polarised): from 4.0 min (44 atoms, 336 k-points) to 1.7 h (264 atoms, 4 k-points, cell with vacuum) on 32 vCPUs, summing to 5.9 h.", "r²SCAN single point, 8 runs (spin-polarised): from 34 s (44 atoms, 44 k-points) to 2.2 h (132 atoms, 15 k-points, cell with vacuum) on 16 vCPUs, summing to 3.2 h.", "r²SCAN relaxation in a fixed cell, with its SCF unconverged (176 atoms, 4 k-points, spin-polarised, cell with vacuum, 4 steps): 2.8 h on 32 vCPUs (AMD EPYC).", "r²SCAN relaxation in a fixed cell, with its SCF unconverged (88 atoms, 8 k-points, spin-polarised, cell with vacuum): 57 min on 16 vCPUs (Intel Xeon).", "r²SCAN relaxation in a fixed cell, out of memory (176 atoms, 4 k-points, spin-polarised, cell with vacuum): 4 s on 32 vCPUs (AMD EPYC).", "r²SCAN relaxation in a fixed cell, 5 runs (spin-polarised, cell with vacuum): from 2.1 h (176 atoms, 4 k-points, 8 steps) to 9.3 h (264 atoms, 9 k-points, 8 steps) on 32 vCPUs, summing to 26 h.", "r²SCAN relaxation in a fixed cell, 3 runs (spin-polarised, cell with vacuum): from 18 min (44 atoms, 12 k-points, 9 steps) to 2.5 h (88 atoms, 30 k-points, 5 steps) on 16 vCPUs, summing to 4.7 h.", "r²SCAN single point with band energies, 2 runs (spin-polarised, cell with vacuum): 49 min (88 atoms, 64 k-points, bands at 20 k-points) and 3.5 h (264 atoms, 4 k-points, bands at 14 k-points) on 32 vCPUs.", "r²SCAN single point with band energies, 2 runs (44 atoms, bands at 1 k-point, spin-polarised): 15 s (12 k-points) and 63 s (36 k-points) on 16 vCPUs.", "r²SCAN single point, out of memory (264 atoms, 16 k-points, spin-polarised, cell with vacuum): 82 s on 32 vCPUs (Intel Xeon).", "r²SCAN relaxation in a fixed cell, unfinished (88 atoms, 8 k-points, spin-polarised, cell with vacuum): 6.3 h on 32 vCPUs (AMD EPYC).", "HSE06 single point with band energies (44 atoms, 12 k-points, bands at 2 k-points, spin-polarised): 17 min on 32 vCPUs (Intel Xeon).", "HSE06 single point (44 atoms, 9 k-points, spin-polarised, cell with vacuum): 86 min on 16 vCPUs (AMD EPYC).", "Together these used 1639 vCPU-hours.", "These runs were for 4 cuts of its faces together."]}}